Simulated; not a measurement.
{"formula": "LaOs4Sb12", "space_group": "Im-3", "property": "Bader charges", "method": {"name": "r²SCAN, with Bader's analysis of the density", "program": "our DFT code", "known_error": "In our tests on over 100 crystals, our DFT code's and VASP's mean charges of an element differed by 0.01 e in the median, and by about 0.3 e at most, in perchlorates, where our DFT code's match a calculation with all the electrons."}, "notes": ["A Bader charge is not an oxidation state: in a salt it's usually smaller, and in an alloy it also counts how the atoms share the space.", "Our own script averages the atoms' charges, and gives any maximum of the density on a bond between two like atoms of a non-metal or metalloid to those atoms.", "Electrons between the atoms, as in an electride, count as an atom's unless the density has a maximum there.", "The values leave out spin–orbit coupling."], "values": {"mean_charges_e": {"La": 1.6, "Os": -0.71, "Sb": 0.1}, "mean_basin_volumes_Å3": {"La": 23.6, "Os": 21.7, "Sb": 25.0}}, "structure": {"cell": {"a": 9.367}, "sites": [["La", "2a", 0, 0, 0], ["Os", "8c", 0.25, 0.25, 0.25], ["Sb", "24g", 0, 0.1571, 0.3404]], "relaxed_in": "r²SCAN", "starting_structure": "a calculated one from the Materials Project"}, "ground_state": {"method": "r²SCAN", "program": "our DFT code", "energy_above_hull_meV_per_atom": 0, "magnetic_order": "none"}, "notes_on_the_results": {"notes": ["The remaining notes are on the crystal's structure and ground state.", "The ground state's Fermi level lies about 0.5 eV below a gap of about 0.7 eV, with 1 hole between them for every 17 atoms."]}, "run_times": {"this_property": ["Our DFT code, r²SCAN single point with Bader charges (17 atoms, 6×6×6 k-mesh): 33 s on 4 vCPUs (AMD EPYC)."]}}